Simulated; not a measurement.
{"formula": "RePO5", "space_group": "C2/c", "property": "relaxed structure and formation energy", "method": {"name": "r²SCAN", "program": "dft", "known_error": "On oxides and halides in our tests, it missed measured formation enthalpies by 0.07 eV per atom and volumes by 1% on average. Its competing phases and elements may have used any of our builds. Put on one zero, their energies agreed within 0.13 meV per atom in nine of ten, but about one magnetic run in fifty ended in another state."}, "notes": ["A learned potential took the relaxation's first steps, and DFT finished it. No distortion of lower symmetry was looked for, except any that an order of spins or orbitals brings, so the crystal may be unstable against one.", "The values with spin–orbit coupling rest on a further run, with no atom moved and the spins started along c. All the others leave it out.", "The hull is built from a list of measured and predicted phases of these elements, in the same method. Most of those were relaxed by a learned potential and then loosely by DFT, which in a few left the potential's cell as it was.", "In our tests the cohesive energies of 22 transition metals missed by 0.4 eV per atom on average, and a compound carries its elements' errors in proportion.", "A label such as O1 counts that element's sites, in the structure's order.", "The formation energy is relative to hcp Re, black P (measured enthalpies usually start from red P or else from white P, which lies higher) and O₂ molecules.", "Our list of phases has no other structure of this formula, so none was compared.", "The magnetic orders were compared without spin–orbit coupling, which is strong on Re, and can change which is lowest.", "r²SCAN can choose the wrong magnetic order, or give one to a crystal that really has none."], "caution": "Some of these results are doubtful; see the notes after them.", "values": {"formation_energy_eV_per_atom": -2.006, "energy_above_hull_meV_per_atom": 0, "cohesive_energy_eV_per_atom": 5.6, "band_gap_eV": 0.08, "gap_is_direct": false, "least_direct_gap_eV": 0.28, "density_g_per_cm3": 4.82, "volume_Å3_per_atom": 14.63, "magnetic_order": "antiferromagnetic", "kind_of_order_is_decided_in_this_method": true, "net_moment_μB_per_formula_unit": 0.0, "formation_energy_with_spin_orbit_eV_per_atom": -2.0, "band_gap_with_spin_orbit_eV": 0.0, "dimensions_of_bonding": 3, "is_polar": false, "nearest_neighbours_Å": {"P–O": 1.5, "Re–O": 1.83}, "neighbours": {"Re": "6 O at 1.83 to 2.05 Å [ReO₆ octahedron, uneven bonds, angles 86 to 93°]", "P": "4 O (1 at 1.50, 2 at 1.52 and 1 at 1.60 Å)", "O1 and O5": "2 Re at 1.83 to 1.85 Å (159 to 166° apart)", "O2": "2 P at 1.60 Å (131° apart)", "O3, O4 and O6": "1 P at 1.50 to 1.52 Å and 1 Re at 1.99 to 2.05 Å (P–O–Re 140 to 172°)"}, "shortest_distances_of_other_pairs_Å": {"Re–Re": 3.61}, "lowest_mixture_of_other_formulas": [{"formula": "Re2O4(PO4)", "space_group": "P2_12_12_1", "share_of_atoms": 0.524, "formation_energy_eV_per_atom": -1.938, "structure_is_by_analogy": true}, {"formula": "ReP2O7", "space_group": "P2_1", "share_of_atoms": 0.476, "formation_energy_eV_per_atom": -2.075, "structure_is_by_analogy": true}], "energy_above_that_mixture_meV_per_atom": -2}, "structure": {"cell": {"a": 12.215, "b": 12.767, "c": 5.254, "beta": 90.1}, "sites": [["Re", "8f", 0.1489, 0.0971, 0.2526], ["P", "8f", 0.1187, 0.2718, 0.7712], ["O", "4e", 0, 0.0794, 0.25], ["O", "4e", 0, 0.6767, 0.25], ["O", "8f", 0.1299, 0.2291, 0.0397], ["O", "8f", 0.1294, 0.1903, 0.5671], ["O", "8f", 0.1679, 0.0142, 0.9729], ["O", "8f", 0.1931, 0.3661, 0.7315]], "relaxed_in": "r²SCAN", "before_relaxation": {"source": "a calculated one from the Materials Project", "space_group": "C2/c", "cell": {"a": 12.246, "b": 12.802, "c": 5.278, "beta": 90.12}, "sites": [["Re", "8f", 0.1496, 0.097, 0.249], ["P", "8f", 0.119, 0.2722, 0.766], ["O", "4e", 0, 0.0797, 0.25], ["O", "4e", 0, 0.6788, 0.25], ["O", "8f", 0.131, 0.2261, 0.0285], ["O", "8f", 0.1317, 0.1944, 0.5561], ["O", "8f", 0.1678, 0.0125, 0.9754], ["O", "8f", 0.1911, 0.3676, 0.7334]]}}, "notes_on_the_results": {"notes": ["Through its 6 O, Re shares corners with 3 Re (Re–O–Re 159 to 166°) and 3 P. Through its 4 O, P shares corners with 3 Re and 1 P (P–O–P 131°).", "The relaxed crystal is itself among the listed phases, one from the Materials Project, and the Materials Project or the COD lists a sample in its space group.", "The band gap is indirect, from the zone-boundary point k = (0, 1, 0.5) to the zone-boundary point k = (0, 1, 0). The least direct gap lies at the zone-boundary point k = (0.5, 0.5, −0.5). Here k is in the reciprocal axes of the conventional cell.", "With spin–orbit coupling it has no gap, as the valence and conduction bands overlap by at least 0.19 eV.", "Without a U, the gap in r²SCAN of a compound with moments on an open d shell can be several times too narrow.", "Spin–orbit coupling takes its largest spin moment from 0.31 to 0.19 μB."]}, "run_times": {"relaxation_and_ground_state": ["The learned potential PET-MAD, first guess at the structure, which DFT may not use (28 atoms): 11 s on 4 vCPUs (Intel Xeon).", "r²SCAN single point, 18 runs: from 7 s (28 atoms, 48 k-points, light settings) to 2.3 min (28 atoms, 216 k-points, spin-polarised) on 16 vCPUs (AMD EPYC), summing to 10 min.", "r²SCAN relaxation, 5 runs (spin-polarised): from 57 s (28 atoms, 90 k-points, 8 steps) to 1.9 min (28 atoms, 90 k-points, 7 steps) on 16 vCPUs (AMD EPYC), summing to 6.7 min.", "r²SCAN single point with band energies, 3 runs (28 atoms, spin-polarised): from 34 s (64 k-points, bands at 10 k-points) to 2.9 min (216 k-points, bands at 150 k-points) on 16 vCPUs (AMD EPYC), summing to 5.6 min.", "r²SCAN+SOC single point with band energies (28 atoms, 64 k-points, bands at 10 k-points): 10 min on 16 vCPUs (AMD EPYC).", "Together these used 8.8 vCPU-hours."]}}